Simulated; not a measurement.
{"material": "A monolayer of TiOF₂, of NbOI₂'s type", "method": "Plane-wave PAW DFT in VASP, with static nuclei and a dipole correction, for a free-standing layer. It's relaxed in r²SCAN+rVV10 at 700 eV and 8×6 k-points, and everything is relaxed again in each of r²SCAN, PBEsol and LDA. The polar form's lattice is relaxed. HSE06 gives single points on the r²SCAN+rVV10 structures, at 450 eV and 8×4 k-points. Levels are generalised Kohn–Sham ones, on the mesh and the lines of symmetry, or for HSE06 on its mesh and at the main method's edges and valleys. Spin–orbit coupling is left out unless it's named, and starts with spin were tried in r²SCAN+rVV10. The layer's type of structure is assumed, and it may never have been made in that form. The polar form is tested by shaking it and relaxing it again without symmetry, in one cell. A reversal is the same in every cell, on the polar form's lattice. Its path is a climbing-image elastic band without symmetry, by way of the lowest of several forms that lie midway between the polarities. Any other of those that lies under that band's top gets a band too, and the lowest top, to within 1%, is the barrier. It's tested for a lower way beside it, by its curvatures or, if it's a midway form, by a shake. HSE06's barrier is only the highest of its energies at the summits and wells of r²SCAN+rVV10's path, and not its own saddle's. Real layers switch by nuclei and moving walls, so the barrier gives no coercive field or Curie temperature. The FFT grids are set by hand, so that compared runs share them, and VASP warns wherever one is under its accurate size.", "definitions": "The layer has metal–oxygen chains along x, which halogens bridge along y, in a rectangular cell of 8 atoms. Its polar shift is the metals' along x, from midway between their oxygens. The pairing is the difference between the long and short metal–metal distances along y. The polarisation is the dipole per area, from Berry phases on the straight way from no shift, and the effective charge is a metal's share of that dipole over the shift.", "known_errors": ["Against measurements, r²SCAN+rVV10's mean absolute error, as a share of their mean, is 0.4% for lattice constants (16 values; 8% in changes between like cases, with 15 of 16 the right way; mark met); 21% for polar displacements in the types of NbOI₂ and CuInP₂S₆ (8 values, mostly too low; 33% in changes between like cases, with 5 of 5 the right way; mark missed); 5% for the metals' pairing in NbOI₂'s type (3 values, mostly too high; 16% in changes between like cases, with 3 of 3 the right way; mark met); and it's right on whether one cell is polar, antipolar or centred for 17 of 17 compounds (mark met). The marks are our own, and were set beforehand. Nearly all those measurements are of bulk crystals, and some at room temperature. They don't include the lattices of SnS, SnSe, GeS or GeSe, on which the methods differ far more.", "Polarisations and barriers weren't checked against measurements. In an early sample of these monolayers, r²SCAN+rVV10's barriers differ from the RPA's by 4.6% (4 cases, mostly above, and 8% at worst). A barrier depends steeply on the lattice. Repeats with other shakes and four times the search found no lower form, and moved the relaxed barriers by up to 0.2 meV a cell in SnS, GeSe and In₂Se₃, and 2.5 meV (0.9%) in CuInP₂S₆.", "In an early sample, Quantum ESPRESSO differs from VASP by 0.1% (2 cases, mostly below, and 0.8% at worst) in the polarisation, and 3.0% (2 cases, and 47% at worst) in the barrier. Each such percentage is the sum of the differences' sizes over the sum of the values'. A later case can differ by more than the sample's worst.", "Band edges and gaps weren't checked against measurements. These methods' gaps, HSE06's included, are usually under a free layer's quasiparticle gap."], "verdict": {"r²SCAN+rVV10": "The polar form is unstable. When shaken it falls by 22.0 meV a cell, to a form whose shift is 0.18 Å in size. So no barrier is given.", "r²SCAN": "The polar form is unstable. When shaken it falls by 17.0 meV a cell, to a form whose shift is 0.19 Å in size. So no barrier is given.", "PBEsol": "The polar form is unstable. When shaken it falls by 26.3 meV a cell, to a form whose shift is 0.19 Å in size. So no barrier is given.", "LDA": "The polar form is unstable. When shaken it falls by 62.8 meV a cell, to a form whose shift is 0.15 Å in size. So no barrier is given.", "methods_agree_on_whether_it_has_a_stable_polar_form": "yes", "lower_forms": "Another form, listed below or met on the path of reversal, lies under it by at least 58 meV a cell in r²SCAN+rVV10, 47 meV a cell in r²SCAN, 38 meV a cell in PBEsol and 35 meV a cell in LDA."}, "form_relaxed_from_a_polar_start": {"r²SCAN+rVV10": {"lattice_A": [3.734, 6.092], "thickness_A": 2.48, "polar_shift_A": 0.183, "pairing_A": 0.0}, "r²SCAN": {"lattice_A": [3.745, 6.108], "thickness_A": 2.48, "polar_shift_A": 0.191, "pairing_A": 0.0}, "PBEsol": {"lattice_A": [3.744, 6.084], "thickness_A": 2.48, "polar_shift_A": 0.186, "pairing_A": 0.0}, "LDA": {"lattice_A": [3.697, 6.018], "thickness_A": 2.46, "polar_shift_A": 0.154, "pairing_A": 0.0}, "r²SCAN+rVV10_bonds_A": ["Ti: 1 O at 1.68, 4 F at 1.97, 1 O at 2.05"], "polarisation_pC_per_m": {"r²SCAN+rVV10": 237.0, "r²SCAN": 244.0, "PBEsol": 244.0, "LDA": 218.0, "HSE06": 235.0}, "effective_charge_e": {"r²SCAN+rVV10": 9.2, "r²SCAN": 9.1, "PBEsol": 9.3, "LDA": 9.8, "HSE06": 9.1}, "gap_eV": {"r²SCAN+rVV10": 3.319, "r²SCAN": 3.364, "PBEsol": 2.94, "PBEsol with spin–orbit coupling": 2.94, "LDA": 2.763, "HSE06": 4.713}, "valence_and_conduction_edges_against_the_vacuum_above_eV": {"r²SCAN+rVV10": [-8.407, -5.087], "r²SCAN": [-8.445, -5.081], "PBEsol": [-8.051, -5.111], "PBEsol with spin–orbit coupling": [-8.051, -5.112], "LDA": [-8.171, -5.408], "HSE06": [-9.19, -4.477]}, "their_places": {"r²SCAN+rVV10": ["Γ", "Γ"], "PBEsol with spin–orbit coupling": ["Γ", "Γ"], "HSE06": ["Γ", "Γ"]}}, "other_forms'_energies_on_that_lattice_meV_per_cell": {"with no polar shift": {"r²SCAN+rVV10": 205.0, "r²SCAN": 234.02, "PBEsol": 208.44, "LDA": 119.32, "HSE06": 333.39}, "with the cell's two metals shifted opposite ways": {"r²SCAN+rVV10": -40.95, "r²SCAN": -41.51, "PBEsol": -33.34, "LDA": -30.18}, "antipolar, with alternate rows of cells reversed": {"r²SCAN+rVV10": -20.7, "r²SCAN": -21.0, "PBEsol": -16.9, "LDA": -15.2}}, "other_forms'_energies_on_their_own_lattices_meV_per_cell": {"with no polar shift": {"r²SCAN+rVV10": 114.29, "r²SCAN": 128.21, "PBEsol": 112.48, "LDA": 69.07}, "with the cell's two metals shifted opposite ways": {"r²SCAN+rVV10": -46.69, "r²SCAN": -47.22, "PBEsol": -37.88, "LDA": -34.55}}, "other_forms_in_larger_cells": {"search": "The learned potential PET-MAD relaxed 96 shaken starts in cells of 1×1, 2×1 and 1×2, on the polar form's lattice. r²SCAN+rVV10 then roughly relaxed its lowest other forms, which can lead back to one that is listed above.", "r²SCAN+rVV10": [{"cell": "1×1", "energy_over_the_polar_form_meV_per_cell": -58.0, "space_group_within_0.1_A": "P2_1/m", "size_of_its_step_V": 0.0, "thickness_A": 2.43}, {"cell": "1×2", "energy_over_the_polar_form_meV_per_cell": -47.0, "space_group_within_0.1_A": "P2/c", "size_of_its_step_V": 0.0, "thickness_A": 3.04}]}, "r²SCAN+rVV10_structure_relaxed_from_a_polar_start": {"cell_A": [[3.734, 0.0, 0.0], [0.0, 6.092, 0.0], [0.0, 0.0, 17.0]], "fractional_positions": {"Ti": "0.0485 0.7500 0.5000; 0.0485 0.2500 0.5000", "O": "0.4996 0.7500 0.5000; 0.4996 0.2500 0.5000", "F": "0.0023 0.0000 0.5730; 0.0023 0.0000 0.4270; 0.0023 0.5000 0.5730; 0.0023 0.5000 0.4270"}}, "run_times": ["r²SCAN+rVV10 relaxation in VASP, 6 runs (8 atoms): 473 to 1,869 s each on 16 vCPUs (AMD EPYC).", "r²SCAN+rVV10 single point and bands in VASP (8 atoms): 318 s on 32 vCPUs (Intel Xeon).", "r²SCAN+rVV10 relaxation in VASP, 7 runs (8 to 16 atoms): 219 to 1,830 s each on 32 vCPUs (AMD EPYC).", "r²SCAN+rVV10 single points in VASP, 3 runs (16 atoms): 195 to 520 s each on 32 vCPUs (AMD EPYC, Intel Xeon).", "r²SCAN+rVV10 Berry phases in VASP (8 atoms): 789 s on 32 vCPUs (Intel Xeon).", "r²SCAN relaxation in VASP, 4 runs (8 atoms): 478 to 2,660 s each on 16 vCPUs (AMD EPYC).", "r²SCAN single point and bands in VASP (8 atoms): 205 s on 32 vCPUs (AMD EPYC).", "r²SCAN relaxation in VASP, 5 runs (8 to 16 atoms): 190 to 1,229 s each on 32 vCPUs (AMD EPYC).", "r²SCAN single points in VASP, 2 runs (16 atoms): 191 to 296 s each on 32 vCPUs (AMD EPYC).", "r²SCAN Berry phases in VASP (8 atoms): 1,229 s on 32 vCPUs (AMD EPYC).", "PBEsol relaxation in VASP, 3 runs (8 atoms): 316 to 1,068 s each on 8 vCPUs (AMD EPYC, Intel Xeon).", "PBEsol single point and bands in VASP (8 atoms): 256 s on 16 vCPUs (AMD EPYC).", "PBEsol single point and bands with spin–orbit coupling in VASP (8 atoms): 1,244 s on 32 vCPUs (AMD EPYC).", "PBEsol relaxation in VASP, 6 runs (8 to 16 atoms): 186 to 1,901 s each on 16 vCPUs (AMD EPYC, Intel Xeon).", "PBEsol Berry phases in VASP (8 atoms): 1,010 s on 16 vCPUs (AMD EPYC).", "LDA relaxation in VASP, 3 runs (8 atoms): 240 to 886 s each on 8 vCPUs (AMD EPYC, Intel Xeon).", "LDA single point and bands in VASP (8 atoms): 285 s on 16 vCPUs (AMD EPYC).", "LDA relaxation in VASP, 5 runs (8 to 16 atoms): 236 to 1,760 s each on 16 vCPUs (AMD EPYC).", "LDA Berry phases in VASP (8 atoms): 495 s on 16 vCPUs (Intel Xeon).", "HSE06 single point in VASP, 2 runs (8 atoms): 805 to 2,239 s each on 32 vCPUs (AMD EPYC).", "r²SCAN+rVV10 single points with spin in VASP (8 atoms): 1,387 s on 16 vCPUs (AMD EPYC).", "HSE06 Berry phases in VASP (8 atoms): 1,971 s on 16 vCPUs (AMD EPYC).", "a search for other forms with the learned potential PET-MAD (16 atoms): 145 s on 16 vCPUs (AMD EPYC).", "r²SCAN+rVV10 single points in VASP (8 atoms): 125 s on 16 vCPUs (AMD EPYC)."]}